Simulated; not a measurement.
{"material": "amorphous SiO₂/largely crystalline HfO₂ with an oxide layer of 50% Gd and 50% P", "family": "dipole layers between amorphous silica and largely crystalline hafnia", "design": {"dopant": "P", "codopant": "Gd", "share": 50}, "added_cations_1e14_per_cm2": {"Gd": 3.63, "P": 3.63}, "method": "Learned potentials made this structure. NEP89 quenched the two films, and PET-MAD relaxed them, and then, with every mass set to 25 u, melted the middle of the stack at 5000 K, held it at 3200 K for 4.5 ps, cooled it to 1400 K in 9 ps and then to 100 K, and relaxed it. r²SCAN in VASP at 420 eV (PAW, Γ point, dipole correction) then relaxed it for up to 12 steps, towards 0.12 eV/Å. Atoms tagged 0 stayed where the potentials put them, and those tagged 2 moved as one body. A threshold shift is the vacuum step of a blank, which is the same stack with a layer of HfO₂, less this stack's. The learned potential is poor for open 4f shells, so it melted Y in place of Gd, and only the DFT relaxation tells the two apart. There Gd is trivalent, with its 4f electrons held in the core, so their levels are left out of the gap. In trials with P alone, no chain of bonds joined the silica to the hafnia in 3 of 16 cells. The shift of such a cell is that of two separate faces with the oxide between them, and not of a bonded gate stack. Our DFT code has no PAW file of Eu, Gd or Yb with 4f in the core, so VASP calculated these cells. The undoped ones are our DFT code's.", "check_against_measurements": "This method missed its check: for six elements, differences between mean shifts were 0.32 V off, where 0.25 was allowed and predicting no change gives 0.44. That supports a large change's direction, and not its size. The other quantities are unchecked. Measured with Gd alone, in other stacks: about −0.35 V from a cap of unknown dose, though +0.11 V without the gate's silicon overlayer (Caraveo-Frescas et al., Applied Physics Letters, 2012). No measured shift was compared for P.", "limits": "There is no silicon channel, gate metal or fixed charge, and the layer was put at the interface by hand. The potentials have no explicit long-range electrostatics. PET-MAD's energies favour large dipoles more than r²SCAN's do, so it probably exaggerates differences between layers. The slab's free faces can set its gap. The melt's height is fixed by an assumed volume for each oxide, which the added thickness mostly repeats.", "note": "This is one small glass. Its step scatters from glass to glass by 0.6 to 1.2 V, depending on the layer, so only the mean of many is a prediction. A state's shares are of its weight inside VASP's PAW spheres, and another division would give other shares.", "zero_of_the_shifts": "The blank only adds HfO₂ to HfO₂, which should shift nothing, yet its vacuum step lies 0.26 ± 0.05 V from that of the stack with no layer, for an unknown cause. So the zero of these shifts is unsure by about that much, and those from the blank were mostly more negative than the measured ones.", "threshold_shift_of_all_cells_V": {"mean": -0.364, "standard_error": 0.089, "cells": 127, "mean_from_the_stack_with_no_layer": -0.092}, "r2SCAN": {"vacuum_step_hafnia_less_silica_eV": -1.804, "slab_gap_eV": 4.077, "highest_filled_state_shares": {"Si": 0.0, "O": 0.92, "Hf": 0.03, "Gd": 0.06, "P": 0.0}, "lowest_empty_state_shares": {"Si": 0.0, "O": 0.15, "Hf": 0.85, "Gd": 0.0, "P": 0.0}, "threshold_shift_V": -0.598, "largest_force_left_eV_per_angstrom": 0.142, "dopants": {"Gd": {"effective_coordination_number": 5.21, "oxygen_bond_angstrom": 2.29, "share_of_its_oxygens_on_Si": 0.05, "share_of_its_oxygens_on_Hf": 0.68}, "P": {"effective_coordination_number": 3.96, "oxygen_bond_angstrom": 1.533, "share_of_its_oxygens_on_Si": 0.19, "share_of_its_oxygens_on_Hf": 0.44}}, "Si_O_Si_bridges": 45, "oxygens_on_one_Si": 6, "O_O_bonds": 0}, "structure_from_the_learned_potentials": {"cell_angstrom": [10.5, 10.5, 30.0], "elements": "Si O O O O O Si Si Si O O Si O O O O Si O Si O O Si Si O O O Si O O Si O O Si Si O Si O Si O O Si Si Si O O O O O Si O O O O O O O O O Si O O O Si O Si O Si O O O Si O Hf Hf Hf O O O O O O O O O O O O Hf Hf Hf O O Hf Hf Hf O Hf Hf O Hf Hf O O O O O Hf O O O Hf Hf O Hf O O O Hf O Hf O O O O O O O O Hf O O O O O O Hf Hf Hf O Hf O O O O O O O Gd O O O O O Gd P O O O O O O P Gd P O P O Gd", "tags": "111000101110100101011000000101000111100011001001010100101011011010010101222211222112211111121122212121211122111121112212211112222212212122211122111111111111111111111111", "positions_angstrom": [[9.698, 6.476, 10.987], [9.045, 5.438, 9.928], [4.532, 0.512, 13.576], [1.648, 9.165, 5.693], [3.771, 7.743, 5.315], [7.476, 1.032, 5.956], [1.893, 2.629, 12.911], [8.667, 5.42, 8.369], [5.314, 6.907, 13.538], [4.044, 1.416, 10.966], [5.322, 3.607, 11.353], [5.131, 8.196, 6.102], [2.092, 1.077, 12.597], [7.151, 5.95, 8.249], [3.136, 3.356, 7.258], [5.208, 7.599, 12.085], [9.757, 3.975, 6.347], [4.958, 5.325, 13.392], [4.71, 3.02, 7.23], [1.181, 3.482, 11.74], [0.739, 6.036, 11.182], [0.182, 9.459, 6.309], [2.316, 7.725, 6.011], [6.136, 0.165, 7.978], [9.752, 8.157, 5.972], [8.655, 4.036, 7.535], [6.038, 0.501, 6.418], [6.552, 1.366, 10.32], [9.465, 2.635, 5.542], [1.718, 4.788, 10.927], [4.958, 1.707, 6.292], [1.26, 6.576, 5.592], [10.224, 6.617, 6.157], [4.434, 8.54, 11.03], [7.236, 3.54, 16.295], [5.239, 2.323, 10.342], [9.026, 5.586, 14.776], [5.891, 5.716, 7.26], [1.317, 1.88, 8.56], [0.708, 3.971, 7.064], [6.549, 10.436, 9.532], [4.251, 4.336, 12.347], [0.189, 0.71, 8.719], [9.818, 6.382, 7.728], [8.784, 6.233, 12.286], [0.458, 9.828, 7.885], [9.933, 0.17, 5.593], [8.007, 9.788, 9.77], [9.016, 1.282, 6.309], [0.902, 2.709, 14.202], [6.062, 6.858, 6.086], [3.364, 9.492, 11.749], [9.345, 1.273, 7.93], [4.539, 5.926, 8.152], [3.612, 7.626, 9.98], [2.402, 7.455, 7.621], [9.721, 8.068, 10.653], [9.585, 5.311, 5.419], [3.596, 0.506, 12.285], [4.4, 7.663, 14.622], [4.741, 8.423, 7.673], [5.511, 9.426, 10.232], [8.418, 6.678, 13.778], [5.104, 2.772, 8.775], [9.28, 9.622, 10.742], [5.697, 9.625, 5.596], [1.774, 3.389, 8.129], [3.195, 5.177, 11.447], [5.662, 4.224, 6.66], [3.137, 6.168, 17.225], [3.788, 7.325, 8.428], [10.384, 0.215, 10.232], [4.392, 4.54, 24.245], [7.892, 9.793, 24.263], [6.142, 1.876, 23.148], [7.892, 0.761, 22.871], [4.015, 4.866, 19.348], [9.622, 7.402, 20.982], [6.143, 8.498, 24.632], [4.393, 3.287, 22.66], [7.895, 8.542, 22.678], [1.29, 4.952, 19.606], [5.813, 3.296, 18.296], [6.14, 5.688, 24.678], [6.138, 0.442, 24.684], [1.756, 8.198, 15.857], [3.582, 9.973, 16.998], [2.297, 0.638, 18.063], [7.71, 8.821, 20.606], [9.874, 5.934, 19.544], [6.22, 7.337, 21.03], [4.392, 0.76, 22.863], [8.956, 4.503, 16.379], [0.808, 8.762, 20.528], [4.391, 9.794, 24.26], [0.891, 0.761, 22.864], [0.892, 4.542, 24.251], [7.797, 3.549, 20.508], [4.394, 8.54, 22.677], [9.642, 1.104, 19.062], [7.89, 4.54, 24.249], [8.408, 2.599, 18.824], [2.642, 0.444, 24.681], [0.839, 7.523, 18.959], [9.822, 5.677, 17.589], [6.275, 10.021, 20.487], [2.643, 7.13, 23.157], [9.638, 3.248, 24.624], [0.274, 10.398, 17.758], [2.514, 7.489, 21.001], [5.961, 6.08, 19.442], [0.867, 3.233, 20.603], [9.645, 8.501, 24.634], [2.665, 6.418, 19.18], [2.692, 2.428, 21.093], [9.485, 9.846, 20.148], [7.892, 6.016, 22.865], [9.641, 1.879, 23.152], [6.2, 2.106, 20.998], [9.643, 7.131, 23.158], [2.644, 5.689, 24.678], [4.397, 7.553, 19.038], [0.863, 2.068, 18.962], [9.721, 1.92, 20.997], [3.552, 2.109, 18.675], [2.643, 3.249, 24.616], [0.887, 3.288, 22.666], [9.643, 0.444, 24.685], [2.642, 1.877, 23.147], [7.891, 3.288, 22.663], [7.891, 5.384, 19.432], [9.642, 5.689, 24.678], [0.893, 6.013, 22.864], [9.676, 4.436, 20.866], [0.892, 8.539, 22.677], [4.56, 3.053, 20.37], [0.892, 9.795, 24.259], [6.142, 7.131, 23.157], [6.14, 3.246, 24.617], [3.563, 7.955, 16.396], [2.294, 9.996, 19.838], [1.784, 4.196, 16.026], [4.393, 6.013, 22.86], [2.642, 8.501, 24.631], [5.008, 2.466, 16.092], [6.406, 6.312, 17.291], [5.993, 4.553, 20.76], [5.488, 0.126, 15.456], [8.96, 10.007, 12.314], [9.157, 8.149, 13.985], [6.858, 6.912, 14.014], [7.285, 9.936, 14.191], [3.347, 3.298, 13.225], [3.617, 3.837, 17.228], [6.972, 7.754, 17.231], [1.839, 4.395, 9.371], [5.873, 8.685, 16.7], [9.727, 10.347, 14.746], [6.811, 1.142, 17.057], [7.285, 8.0, 18.762], [1.962, 1.771, 16.311], [6.278, 2.565, 17.011], [4.352, 9.119, 20.534], [8.722, 9.69, 13.834], [8.29, 7.947, 16.524], [1.09, 2.887, 15.734], [10.15, 2.888, 16.275], [10.341, 8.826, 16.3]]}, "structure_after_r2SCAN": {"cell_angstrom": [10.5, 10.5, 30.0], "elements": "Si O O O O O Si Si Si O O Si O O O O Si O Si O O Si Si O O O Si O O Si O O Si Si O Si O Si O O Si Si Si O O O O O Si O O O O O O O O O Si O O O Si O Si O Si O O O Si O Hf Hf Hf O O O O O O O O O O O O Hf Hf Hf O O Hf Hf Hf O Hf Hf O Hf Hf O O O O O Hf O O O Hf Hf O Hf O O O Hf O Hf O O O O O O O O Hf O O O O O O Hf Hf Hf O Hf O O O O O O O Gd O O O O O Gd P O O O O O O P Gd P O P O Gd", "tags": "111000101110100101011000000101000111100011001001010100101011011010010101222211222112211111121122212121211122111121112212211112222212212122211122111111111111111111111111", "positions_angstrom": [[9.753, 6.456, 10.978], [9.065, 5.436, 9.924], [4.677, 0.615, 13.515], [1.648, 9.165, 5.693], [3.771, 7.743, 5.315], [7.476, 1.032, 5.956], [1.98, 2.612, 12.865], [8.667, 5.42, 8.369], [5.442, 6.89, 13.572], [4.083, 1.415, 10.925], [5.402, 3.598, 11.338], [5.131, 8.196, 6.102], [2.18, 1.053, 12.598], [7.151, 5.95, 8.249], [3.136, 3.356, 7.258], [5.294, 7.581, 12.115], [9.757, 3.975, 6.347], [5.045, 5.319, 13.382], [4.71, 3.02, 7.23], [1.263, 3.459, 11.697], [0.797, 6.022, 11.166], [0.182, 9.459, 6.309], [2.316, 7.725, 6.011], [6.136, 0.165, 7.978], [9.752, 8.157, 5.972], [8.655, 4.036, 7.535], [6.038, 0.501, 6.418], [6.598, 1.347, 10.303], [9.465, 2.635, 5.542], [1.786, 4.787, 10.909], [4.958, 1.707, 6.292], [1.26, 6.576, 5.592], [10.224, 6.617, 6.157], [4.522, 8.508, 11.046], [7.409, 3.819, 16.221], [5.294, 2.317, 10.325], [9.226, 5.67, 14.836], [5.891, 5.716, 7.26], [1.317, 1.88, 8.56], [0.708, 3.971, 7.064], [6.594, 10.417, 9.512], [4.336, 4.342, 12.326], [0.189, 0.71, 8.719], [9.818, 6.382, 7.728], [8.893, 6.21, 12.31], [0.458, 9.828, 7.885], [9.933, 0.17, 5.593], [8.066, 9.771, 9.684], [9.016, 1.282, 6.309], [1.011, 2.714, 14.172], [6.062, 6.858, 6.086], [3.485, 9.482, 11.784], [9.345, 1.273, 7.93], [4.539, 5.926, 8.152], [3.668, 7.619, 9.992], [2.402, 7.455, 7.621], [9.751, 8.044, 10.627], [9.585, 5.311, 5.419], [3.693, 0.513, 12.264], [4.586, 7.626, 14.71], [4.741, 8.423, 7.673], [5.602, 9.38, 10.235], [8.566, 6.699, 13.798], [5.104, 2.772, 8.775], [9.312, 9.596, 10.691], [5.697, 9.625, 5.596], [1.774, 3.389, 8.129], [3.27, 5.166, 11.418], [5.662, 4.224, 6.66], [3.295, 6.321, 17.165], [3.788, 7.325, 8.428], [10.42, 0.201, 10.227], [4.599, 4.844, 24.111], [8.099, 10.097, 24.129], [6.349, 2.18, 23.014], [8.099, 1.065, 22.737], [4.207, 5.163, 19.338], [9.822, 7.7, 20.884], [6.35, 8.802, 24.498], [4.6, 3.591, 22.526], [8.102, 8.846, 22.544], [1.484, 5.197, 19.512], [6.023, 3.611, 18.247], [6.347, 5.991, 24.544], [6.346, 0.746, 24.55], [2.15, 8.538, 16.058], [3.948, 10.261, 17.03], [2.557, 0.867, 17.988], [7.951, 9.123, 20.483], [10.073, 6.2, 19.472], [6.374, 7.665, 20.89], [4.599, 1.064, 22.729], [9.205, 4.584, 16.439], [1.005, 9.036, 20.41], [4.598, 10.098, 24.126], [1.098, 1.065, 22.73], [1.099, 4.846, 24.116], [8.008, 3.842, 20.388], [4.601, 8.844, 22.542], [9.875, 1.417, 18.898], [8.097, 4.844, 24.114], [8.755, 3.033, 18.641], [2.849, 0.748, 24.547], [1.018, 7.77, 18.878], [10.065, 5.85, 17.553], [6.543, 10.332, 20.355], [2.85, 7.434, 23.023], [9.845, 3.552, 24.49], [0.519, 10.692, 17.637], [2.728, 7.753, 20.877], [6.163, 6.343, 19.36], [1.061, 3.497, 20.492], [9.852, 8.804, 24.5], [2.826, 6.651, 19.091], [2.889, 2.731, 20.987], [9.713, 10.13, 19.984], [8.099, 6.32, 22.731], [9.848, 2.183, 23.018], [6.42, 2.416, 20.876], [9.85, 7.435, 23.024], [2.851, 5.993, 24.544], [4.53, 7.856, 18.776], [1.111, 2.316, 18.876], [9.902, 2.198, 20.854], [3.787, 2.343, 18.629], [2.85, 3.552, 24.482], [1.094, 3.592, 22.532], [9.85, 0.747, 24.551], [2.849, 2.181, 23.012], [8.098, 3.592, 22.529], [8.087, 5.7, 19.374], [9.849, 5.992, 24.544], [1.1, 6.317, 22.73], [9.877, 4.71, 20.775], [1.099, 8.843, 22.542], [4.762, 3.358, 20.277], [1.099, 10.099, 24.125], [6.35, 7.435, 23.022], [6.348, 3.55, 24.483], [3.957, 8.131, 16.518], [2.475, 10.26, 19.743], [1.831, 4.424, 15.84], [4.6, 6.317, 22.726], [2.849, 8.805, 24.496], [5.207, 2.743, 16.044], [6.583, 6.569, 17.247], [6.222, 4.846, 20.678], [5.669, 0.393, 15.429], [8.952, 10.009, 12.237], [9.256, 8.204, 13.921], [6.997, 6.887, 14.022], [7.458, 10.055, 14.217], [3.423, 3.296, 13.188], [3.702, 4.062, 17.12], [7.224, 7.977, 17.155], [1.867, 4.41, 9.351], [6.152, 8.914, 16.598], [9.933, 10.413, 14.568], [7.01, 1.454, 17.058], [7.5, 8.273, 18.675], [2.261, 2.072, 16.282], [6.466, 2.865, 16.966], [4.594, 9.408, 20.371], [8.848, 9.74, 13.769], [8.551, 8.099, 16.477], [1.254, 3.045, 15.653], [10.354, 2.943, 16.274], [10.644, 9.032, 16.235]]}, "run_times": ["melt and quench of 2 cells with the learned potential PET-MAD, 64 runs (168 atoms): 2,026 to 5,715 s each on 4 vCPUs (AMD EPYC, Intel Xeon).", "r²SCAN relaxation in VASP, 127 runs (168 atoms): 1,042 to 12,945 s each on 16 vCPUs (AMD EPYC, Intel Xeon).", "HSE06 single point in VASP, 4 runs (168 atoms): 2,112 to 3,821 s each on 16 vCPUs (AMD EPYC)."]}